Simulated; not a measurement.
{"formula": "Rb3KO2", "space_group": "C2/m", "property": "Bader charges", "method": {"name": "r²SCAN+rVV10, with Bader's analysis of the density", "program": "our DFT code", "known_error": "In our tests on over 100 crystals, our DFT code's and VASP's mean charges of an element differed by 0.01 e in the median, and by about 0.3 e at most, in perchlorates, where our DFT code's match a calculation with all the electrons."}, "notes": ["A Bader charge is not an oxidation state: in a salt it's usually smaller, and in an alloy it also counts how the atoms share the space.", "Our own script averages the atoms' charges, and gives any maximum of the density on a bond between two like atoms of a non-metal or metalloid to those atoms.", "The remaining notes are on the crystal's structure and ground state.", "The gap in r²SCAN+rVV10 is typically 20 to 30% too narrow, by our tests."], "caution": "The crystal's structure or ground state is in some doubt; see the notes after the results.", "structure": {"cell": {"a": 15.519, "b": 4.652, "c": 8.122, "beta": 100.35}, "sites": [["Rb", "4i", 0.0588, 0, 0.1916], ["Rb", "4i", 0.1871, 0, 0.5648], ["Rb", "4i", 0.3162, 0, 0.9414], ["K", "4i", 0.4378, 0, 0.3185], ["O", "4i", 0.1247, 0, 0.8677], ["O", "4i", 0.3821, 0, 0.6193]], "relaxed_in": "r²SCAN+rVV10", "starting_structure": "a calculated one from the Alexandria database"}, "values": {"mean_charges_e": {"Rb": 0.75, "K": 0.77, "O": -1.51}, "mean_basin_volumes_Å3": {"Rb": 26.4, "K": 20.6, "O": 21.7}}, "ground_state": {"method": "r²SCAN+rVV10", "program": "our DFT code", "energy_above_hull_meV_per_atom": 7, "magnetic_order": "none"}, "notes_on_the_results": {"notes": ["The remaining notes are on the crystal's structure and ground state.", "The crystal's relaxation moved far from the starting structure."]}, "run_times": {"this_property": ["Our DFT code, r²SCAN+rVV10 single point with Bader charges (12 atoms, 128 k-points): 16 s on 16 vCPUs (Intel Xeon)."]}}